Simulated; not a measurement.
{"formula": "ZrAuZn4", "space_group": "P6/mmm", "property": "surface energy and work function", "of": {"face": "(1 0 -1 2)", "termination": "2 Zn, with ZrAu at 0.39 Å beneath it as cut"}, "method": {"name": "r²SCAN on a slab", "program": "dft", "known_error": "In our r²SCAN tests, work functions were 0.2 eV too low on average and up to 0.7 (37 faces of 16 crystals), and five elements' mean surface energies within 21% of measurement; compounds' are untested."}, "notes": ["The surface stress is rough: in our test on one face of a metal, it went from 0.8 to 1.9 N/m with the mesh and the thickness.", "The slab is bare and stoichiometric. A learned potential (PET-OMat) chose its cut and starting positions, from which r²SCAN relaxed it. A reconstruction may have been missed, and no other thickness was tried.", "The values leave out spin–orbit coupling."], "values": {"surface_energy_J_per_m2": 1.28, "work_function_eV": 4.4, "tensile_surface_stress_averaged_over_directions_N_per_m": 1.9, "outer_atoms_move_out_from_slab_middle_A": {"Zn": {"least": -0.26, "greatest": 0.1}}}, "structure": {"cell": {"a": 4.291, "c": 6.012}, "sites": [["Zr", "1a", 0, 0, 0], ["Au", "1b", 0, 0, 0.5], ["Zn", "4h", "1/3", "2/3", 0.2559]], "relaxed_in": "r²SCAN", "starting_structure": "a calculated one from the Alexandria database", "slab": {"atoms": 30, "thickness_A": 11.7, "surface_cell": {"a": 4.29, "b": 9.56, "gamma": 90.0}}}, "ground_state": {"method": "r²SCAN", "program": "dft", "energy_above_hull_meV_per_atom": 13, "magnetic_order": "none"}, "notes_on_the_results": {"notes": ["The cut breaks 14.6 Au–Zn (2.88 Å), 14.6 Zn–Zn (2.48 to 3.08 Å), 14.6 Zr–Zn (2.92 Å) and 4.9 Zr–Au (3.01 Å) bonds per nm², for the two new faces together."]}, "run_times": {"this_property": ["The learned potential PET-OMat, first guess at the structure, which DFT may not use (6 atoms): 6 s on 4 vCPUs (AMD EPYC).", "The learned potential PET-OMat, screening and relaxations of candidate slabs, 3 runs (at most 112 atoms): from 37 s (1 face) to 4.3 min (13 faces) on 16 vCPUs (AMD EPYC), summing to 5.8 min.", "r²SCAN relaxation in a fixed cell, 3 runs (cell with vacuum): from 54 s (18 atoms, 81 k-points, 5 steps) to 2.5 min (30 atoms, 36 k-points, 6 steps) on 4 vCPUs, summing to 5.1 min.", "r²SCAN relaxation in a fixed cell (24 atoms, 54 k-points, cell with vacuum, 5 steps): 35 s on 16 vCPUs (Intel Xeon).", "r²SCAN single point, 7 runs: from 9 s (6 atoms, 1,859 k-points) to 16 min (36 atoms, 104 k-points, cell with vacuum) on 4 vCPUs, summing to 25 min.", "r²SCAN single point (24 atoms, 117 k-points, cell with vacuum): 29 s on 16 vCPUs (Intel Xeon).", "Together these used 3.8 vCPU-hours.", "These runs were for 4 cuts of its faces together."]}}